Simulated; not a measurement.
{"formula": "Rb2CaCuF6", "space_group": "P4/mmm", "property": "magnetic ground state among collinear orders", "method": {"name": "r²SCAN", "program": "dft", "known_error": "On insulators without a U in our tests, it told rightly whether a magnet has a net moment or is an antiferromagnet in 124 of 135, missed measured ordered moments by 0.4 μB on average, and gave an order to 9 of 22 that really have none. Its competing phases and elements may have used any of our builds. Put on one zero, their energies agreed within 0.13 meV per atom in nine of ten, but about one magnetic run in fifty ended in another state."}, "notes": ["The moments are spins alone, and a site's is that within a sphere whose radius is about 0.4 of its atom's shortest bond.", "A label such as F3 counts that element's sites, in the structure's order."], "caution": "Some of these results are doubtful; see the notes after them.", "structure": {"cell": {"a": 5.893, "c": 4.477}, "sites": [["Rb", "2e", 0, 0.5, 0.5], ["Ca", "1a", 0, 0, 0], ["Cu", "1c", 0.5, 0.5, 0], ["F", "1b", 0, 0, 0.5], ["F", "1d", 0.5, 0.5, 0.5], ["F", "4j", 0.2664, 0.2664, 0]], "relaxed_in": "r²SCAN", "starting_structure": "a calculated one, made by putting other elements into a structure from the Materials Project or the Crystallography Open Database and relaxing it with the learned potential PET-OMat"}, "values": {"magnetic_order": "antiferromagnetic", "kind_of_order_is_decided_in_this_method": false, "net_moment_μB_per_formula_unit": 0.0, "site_moments_μB": {"Cu": [0.8, -0.8], "F3": [0.05, -0.05]}, "list_of_orders": [{"order": "the ground state's order (spins opposed in all of the Cu–Cu pairs at 4.48 Å and half at 5.89 Å)", "energy_meV_per_magnetic_atom": -0.6}, {"order": "spins opposed in none of the Cu–Cu pairs at 4.48 Å and half at 5.89 Å", "energy_meV_per_magnetic_atom": -0.4}, {"order": "spins opposed in all of the Cu–Cu pairs at 4.48 Å and none at 5.89 Å", "energy_meV_per_magnetic_atom": -0.1}, {"order": "spins opposed in all of the Cu–Cu pairs at 4.48 Å and all at 5.89 Å", "energy_meV_per_magnetic_atom": -0.1}, {"order": "parallel spins", "energy_meV_per_magnetic_atom": 0}]}, "ground_state": {"method": "r²SCAN", "program": "dft", "energy_above_hull_meV_per_atom": 29}, "notes_on_the_results": {"notes": ["By their coarse meshes of k-points, the list's energies can be several meV off.", "The lowest orders that were compared lie within 1 meV per magnetic atom of each other, so in this method the crystal would order only below about 10 K, if at all, unless other pairs of spins couple more strongly.", "The magnetic order is undecided, since the lowest states are too close to rank with confidence. One of them has a net moment of 1.0 μB per formula unit, and the values are for another. Spins are opposed in all of the Cu–Cu pairs at 4.48 Å and in half at 5.89 Å. The spins form alternating (101) layers, 3.6 Å apart. The pairs that F bridges at over 140° are Cu–F–Cu at 4.48 Å (180°), all opposed.", "This is the lowest state found from seven collinear starts. The list's distances and energies, per Cu, are from rougher runs with fewer k-points, on the structure relaxed from parallel spins. With the full k-points, and relaxed only where that promised a gain, this state lies 0.6 meV per Cu below parallel spins. Relaxing this order promised next to no gain, so its structure is the one to which the parallel start relaxed. The gap depends on the order: in r²SCAN and on the same k-points, another state, with a net moment of 1.0 μB per formula unit, has a gap that is 0.36 eV narrower. The list leaves out further states, from 0.0 up.", "Without a U, the gap in r²SCAN of a compound with moments on an open d shell can be several times too narrow."]}}